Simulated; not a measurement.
{"formula": "Ca3PBr3", "space_group": "P2_1/m", "property": "refractive index and optical absorption", "method": {"name": "r²SCAN+rVV10 by independent particles, moved to HSE06's gap, without excitons, local fields, phonons or spin–orbit coupling", "program": "dft", "known_error": "In our tests on 54 crystals with direct gaps over 1.2 eV, it missed the refractive index measured below the gap by 3% on average, while Abbe numbers were about a quarter too high, and absorption near the edge was often only half the measured."}, "notes": ["The onsets share the error of HSE06's gap. In our tests on 150 semiconductors to which it gave 1 to 4 eV, HSE06 missed the measured gap by 0.3 eV on average, and was up to about 1 eV too narrow in ionic ones.", "The remaining notes are on the crystal's structure and ground state.", "The gap in r²SCAN+rVV10 is typically 20 to 30% too narrow, by our tests."], "caution": "The crystal's structure or ground state is in some doubt; see the notes after the results.", "structure": {"cell": {"a": 8.332, "b": 4.195, "c": 11.642, "beta": 92.39}, "sites": [["Ca", "2e", 0.0963, 0.25, 0.385], ["Ca", "2e", 0.1452, 0.25, 0.8699], ["Ca", "2e", 0.6427, 0.25, 0.3642], ["P", "2e", 0.1337, 0.25, 0.6298], ["Br", "2e", 0.1086, 0.25, 0.1238], ["Br", "2e", 0.6261, 0.25, 0.6241], ["Br", "2e", 0.6177, 0.25, 0.1151]], "relaxed_in": "r²SCAN+rVV10", "starting_structure": "a calculated one from the Alexandria database"}, "values": {"refractive_index_at_long_wavelengths": 2.05, "electronic_permittivity": 4.2, "refractive_index_at_589_nm": 2.17, "refractive_index_at_589_nm_by_polarisation": {"at 21° from a": 2.14, "at 24° from c": 2.16, "along b": 2.2}, "birefringence_at_long_wavelengths": 0.03, "birefringence_at_589_nm": 0.062, "abbe_number": null, "onset_of_direct_absorption_at_1_per_μm_eV": 2.77, "onset_above_band_gap_eV": 0.18, "onset_of_direct_absorption_at_10_per_μm_eV": 3.36, "direct_absorption_at_589_nm_per_μm": 0, "efficiency_of_an_ideal_solar_cell_0.5_μm_thick_by_direct_absorption_percent": 6.6}, "ground_state": {"method": "r²SCAN+rVV10", "program": "dft", "energy_above_hull_meV_per_atom": 13, "magnetic_order": "none"}, "notes_on_the_results": {"notes": ["Every transition is moved up by 0.52 eV, which makes the least direct gap 2.59 eV, as in HSE06. That is also its band gap.", "The transition across r²SCAN+rVV10's least direct gap, at Γ, is forbidden or nearly so: its Kane energy 2|p|²/m is under 0.01 eV. The first transition at that point whose mean Kane energy is 1 eV or more lies 0.70 eV higher.", "Some polarisation reaches 1 per μm at 2.75 eV, and at 3.23 eV all of them do, a spread of 0.48 eV. The first polarisation lies along b and the last at 39° from c, 90° apart.", "Up to 10 eV, the mean ε₂, smoothed by 0.1 eV, has peaks of 2.9 at 3.8 eV, 3.1 at 4.5 eV and 5.0 at 8.3 eV.", "The mean index rises by 0.1179 from 656 to 486 nm, for an Abbe number of 9.9, which doesn't count, since the crystal absorbs at or near those wavelengths.", "Sunlight (AM1.5G) offers 5.1 mA/cm² above the band gap of 2.59 eV, of which a film 500 nm thick on a mirror, with no reflection at its front, absorbs 3.2. With only the radiative loss of a perfect absorber with that gap, a film's efficiency would be 6.6%.", "The remaining notes are on the crystal's structure and ground state.", "The crystal lies 13 meV per atom above another structure of this formula, one built by analogy with a form of Ca₃PI₃, in space group I4_132."]}, "run_times": {"this_property": ["HSE06 single point with band energies (14 atoms, 30 k-points, bands at 5 k-points): 35 s on 16 vCPUs (Intel Xeon).", "r²SCAN+rVV10 single point with independent-particle optics (14 atoms, 48 k-points, 24-point k-mesh for the optics, 158 bands, k·p interpolation between the k-points): 54 s on 4 vCPUs (AMD EPYC).", "r²SCAN+rVV10 single point with independent-particle optics (14 atoms, 48 k-points, 1 k-point for the optics, 57 empty bands): 27 s on 4 vCPUs (AMD EPYC).", "Together these used 15 vCPU-minutes."]}}